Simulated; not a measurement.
{"formula": "TaRu", "space_group": "P4/mmm", "property": "electric field gradients and quadrupole couplings", "method": {"name": "r²SCAN", "program": "dft", "known_error": "In our tests on 74 crystals, 83 quadrupole couplings of various elements lay typically 10% from the measured ones, and within 25% four times in five, though small ones can be far off."}, "notes": ["The gradients are for atoms at rest. Vzz is the tensor's principal value of largest size. A coupling is the size of eQVzz/h, for the isotope's tabulated quadrupole moment Q (Stone, IAEA, INDC(NDS)-0833, 2021).", "Spin–orbit coupling is left out, which can move the gradients at and beside Ta. In our tests it moved some heavy elements' by next to nothing, and Bi's in Bi₂Se₃ by over half.", "The remaining notes are on the crystal's structure and ground state.", "A real form can lie above another if it is made at high pressure or temperature. DFT can also misrank two forms, as r²SCAN puts rutile above anatase, and hcp Co above bcc."], "caution": "Some of these results are doubtful; see the notes after them.", "structure": {"cell": {"a": 3.044, "c": 3.393}, "sites": [["Ta", "1a", 0, 0, 0], ["Ru", "1d", 0.5, 0.5, 0.5]], "relaxed_in": "r²SCAN", "starting_structure": "a measured one from the Crystallography Open Database"}, "values": {"sites": {"Ta": {"Vzz_1e21_V_per_m2": 1.73, "asymmetry": 0.0, "isotope": "181Ta", "quadrupole_coupling_size_MHz": 132, "highest_NQR_line_MHz": 28.3}, "Ru": {"Vzz_1e21_V_per_m2": 2.39, "asymmetry": 0.0, "Vzz_axis": "along c", "isotope": "101Ru", "quadrupole_coupling_size_MHz": 26.6, "highest_NQR_line_MHz": 7.97}}}, "ground_state": {"method": "r²SCAN", "program": "dft", "energy_above_hull_meV_per_atom": 76, "magnetic_order": "none"}, "notes_on_the_results": {"notes": ["By Löwdin's projections, Ru's d orbitals hold 7.34 electrons, and dxy + dx²−y² − (dxz + dyz)/2 − dz² is −0.07, with z along the axis of Vzz. These counts move charge from anions to cations, so they compare only between sites with like neighbours, and to about 0.03 electron. A positive imbalance makes Vzz more positive, but uneven p orbitals, which aren't counted, often outweigh it.", "At Ta, a coarser mesh of k-points may change the gradient by up to a quarter, or by 0.04 × 10²¹ V/m² where it is small.", "The remaining notes are on the crystal's structure and ground state.", "The crystal lies 76 meV per atom above another structure of this formula, one from our own calculations in space group P2/m."]}, "run_times": {"this_property": ["r²SCAN single point with electric field gradients, 2 runs (2 atoms): 14 s (12,274 k-points) and 21 s (31,096 k-points) on 4 vCPUs.", "r²SCAN single point (2 atoms, 6,656 k-points): 10 s on 4 vCPUs (Intel Xeon).", "Together these used 3.0 vCPU-minutes."]}}